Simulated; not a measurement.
{"formula": "Yb3SbI2Br", "space_group": "P4/mmm", "property": "relaxed structure and formation energy", "method": {"name": "r²SCAN+rVV10", "program": "our DFT code", "known_error": "On compounds with a large volume per atom in our tests, it missed measured formation enthalpies by 0.06 eV per atom and volumes by 1.7% on average. Its competing phases and elements may have used any of our builds. Put on one zero, their energies agreed within 0.13 meV per atom in nine of ten, but about one magnetic run in fifty ended in another state."}, "notes": ["A learned potential took the relaxation's first steps, and DFT finished it. No distortion of lower symmetry was looked for, except any that an order of spins or orbitals brings, so the crystal may be unstable against one.", "The hull is built from a list of measured and predicted phases of these elements, in the same method. Most of those were relaxed by a learned potential and then loosely by DFT, which in a few left the potential's cell as it was.", "A label such as Yb1 counts that element's sites, in the structure's order.", "Our list of phases has no other structure of this formula, so none was compared.", "r²SCAN binds trivalent Yb too weakly, by about 0.6 eV for each Yb atom beyond its usual error, and divalent YbCl₂ by 0.4, in our tests against measurement."], "caution": "Some of these results are doubtful; see the notes after them.", "values": {"formation_energy_eV_per_atom": -1.624, "energy_above_hull_meV_per_atom": 29, "cohesive_energy_eV_per_atom": 3.61, "band_gap_eV": 0.0, "states_at_fermi_level_per_eV_per_atom": 0.11, "unenhanced_sommerfeld_coefficient_mJ_per_K2_per_mol_of_atoms": 0.25, "density_g_per_cm3": 6.93, "volume_Å3_per_atom": 33.34, "magnetic_order": "none", "formation_energy_with_spin_orbit_eV_per_atom": -1.578, "band_gap_with_spin_orbit_eV": 0.0, "states_at_fermi_level_with_spin_orbit_per_eV_per_atom": null, "dimensions_of_bonding": 3, "is_polar": false, "nearest_neighbours_Å": {"Yb–Br": 3.06, "Yb–I": 3.06, "Yb–Sb": 3.06}, "neighbours": {"Yb1": "4 I at 3.06 Å and 2 Sb at 3.12 Å", "Yb2": "2 Sb at 3.06 Å, 2 Br at 3.06 Å and 2 I at 3.12 Å", "Sb": "6 Yb (4 at 3.06 and 2 at 3.12 Å) [octahedron]", "I": "4 Yb (2 at 3.06 and 2 at 3.12 Å)", "Br": "4 Yb at 3.06 Å"}, "lowest_mixture_of_other_formulas": [{"formula": "YbI2", "space_group": "P-3m1", "share_of_atoms": 0.429, "formation_energy_eV_per_atom": -1.744, "structure_is_from": "the Materials Project"}, {"formula": "Yb5Sb3Br", "space_group": "P6_3/mcm", "share_of_atoms": 0.429, "formation_energy_eV_per_atom": -1.385, "structure_is_by_analogy": true}, {"formula": "YbBr2", "space_group": "P-3m1", "share_of_atoms": 0.143, "formation_energy_eV_per_atom": -2.183, "structure_is_by_analogy": true}], "energy_above_that_mixture_meV_per_atom": 29}, "structure": {"cell": {"a": 6.116, "c": 6.239}, "sites": [["Yb", "1a", 0, 0, 0], ["Yb", "2e", 0, 0.5, 0.5], ["Sb", "1b", 0, 0, 0.5], ["I", "2f", 0, 0.5, 0], ["Br", "1d", 0.5, 0.5, 0.5]], "relaxed_in": "r²SCAN+rVV10", "before_relaxation": {"source": "a calculated one from the Open Quantum Materials Database", "space_group": "P4/mmm", "cell": {"a": 6.223, "c": 6.361}, "sites": [["Yb", "1a", 0, 0, 0], ["Yb", "2e", 0, 0.5, 0.5], ["Sb", "1b", 0, 0, 0.5], ["I", "2f", 0, 0.5, 0], ["Br", "1d", 0.5, 0.5, 0.5]]}}, "notes_on_the_results": {"notes": ["The values with spin–orbit coupling rest on a further run, with no atom moved. All the others leave it out. In our tests on six compounds, our DFT code and VASP differed by 0.01 eV per atom on average in the coupling's effect on the formation energy. The states vary steeply with energy near the Fermi level, so their average can be far from the density at that level itself.", "The states at the Fermi level are averaged over about 0.1 eV. Its bands overlap so little that this average may be what gives it most of them, so they and the Sommerfeld coefficient are only rough.", "Through its 4 I, Yb1 shares corners with 12 Yb (Yb–I–Yb 90 to 180°). Through its 2 I and 2 Br, Yb2 shares corners with 12 Yb (Yb–Br/I–Yb 90 to 180°). That count leaves out Sb.", "The formation energy is relative to fcc Yb, rhombohedral Sb, solid I₂ and solid Br₂.", "No lower state came from starting with parallel spins.", "It has no gap, as the valence and conduction bands overlap, by at least 0.06 eV. r²SCAN puts ytterbium's filled 4f states too high, which often closes a gap. In that functional the crystal's electrons nearly fill whole bands, so the real one may well be a semiconductor.", "With spin–orbit coupling it has no gap, as the valence and conduction bands touch. Without it there is none, as they overlap by at least 0.06 eV."]}, "run_times": {"relaxation_and_ground_state": ["The learned potential PET-MAD, first guess at the structure, which DFT may not use (7 atoms): 9 s on 4 vCPUs (AMD EPYC).", "Our DFT code, r²SCAN+rVV10 single point, 4 runs (7 atoms): from 13 s (128 k-points, light settings) to 24 s (360 k-points) on 4 vCPUs (Intel Xeon), summing to 77 s.", "Our DFT code, r²SCAN+rVV10 relaxation, 2 runs (7 atoms): 23 s (144 k-points, 3 steps) and 29 s (5×5×5 k-mesh, 6 steps) on 4 vCPUs (Intel Xeon).", "Our DFT code, r²SCAN+rVV10 single point (7 atoms, 128 k-points, spin-polarised, light settings): 77 s on 4 vCPUs (Intel Xeon).", "Our DFT code, r²SCAN+rVV10 single point with band energies, 2 runs (7 atoms, 200 k-points): 17 s (bands at 308 k-points) and 22 s (bands at 113 k-points) on 16 vCPUs (Intel Xeon).", "Our DFT code, r²SCAN+rVV10 single point with band energies, 2 runs (7 atoms, 200 k-points): 14 s (bands at 7 k-points) and 20 s (bands at 10 k-points) on 4 vCPUs (Intel Xeon).", "Our DFT code, r²SCAN+rVV10 single point with density of states (7 atoms, 5×5×5 k-mesh, 10×10×10 k-mesh for the density of states): 24 s on 16 vCPUs (Intel Xeon).", "Our DFT code, r²SCAN+rVV10+SOC single point with density of states (7 atoms, 5×5×5 k-mesh, 10×10×10 k-mesh for the density of states): 36 s on 16 vCPUs (Intel Xeon).", "Our DFT code, r²SCAN+rVV10+SOC single point with band energies (7 atoms, 5×5×5 k-mesh, bands at 13 k-points): 13 s on 16 vCPUs (Intel Xeon).", "Together these used 46 vCPU-minutes."]}}